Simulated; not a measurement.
{"property": "capture of carriers at a defect's level", "host": "α-Al₂O₃", "formula": "Al2O3", "space_group": "R-3c", "defect": "C on a site of O next to Zn on a site of Al", "symbol": "C_O–Zn_Al", "level": "(+1/0)", "series": ["Capture at the levels of C_O–Zn_Al in α-Al₂O₃", "Capture at the (+1/0) level of C_O in α-Al₂O₃, alone and with a neighbouring defect", "Capture at the (+1/0) level of Zn_Al in α-Al₂O₃, alone and with a neighbouring defect"], "method": "Every value is calculated by DFT, and not measured, in our plane-wave PAW DFT code. Each is under its method's name: the screened hybrid HSE06; DD-r²SCAN, which is r²SCAN with a share of 1/ε∞ = 0.322 of unscreened exact exchange; the middle-range hybrid HISS; or plain r²SCAN, whose gap is too narrow. The cell has 190 sites, on r²SCAN's lattice, with one mean-value k-point and smooth cutoffs centred on 510 eV (HSE06 and HISS) and 540 eV (DD-r²SCAN and r²SCAN). Each charge's start came from a search of many sites, shapes and spins in r²SCAN and HSE06, on an earlier build. HSE06 relaxed those starts. To find two states that a downhill path joins, one charge's structure is then given the other charge and relaxed. Each method relaxed both states at those spins, and followed each along the line through the minima, with closed shells kept unpolarised. Lower electronic states were searched for at both minima's structures, and not at the other points. The points take a looser SCF tolerance than the default, which moved a test's energy by under 0.2 meV. Where the carrier leaves its orbital on the defect, the difference of the two curves is extended as a straight line. Levels have Kumagai and Oba's correction (Phys. Rev. B 89, 195205), and count from that method's own band edges. The ions beyond the cell are added, as a second vibration that a point charge displaces, to the relaxation energies, Huang–Rhys factors, light, barriers and cross-sections. Cross-sections follow Alkauskas, Yan and Van de Walle (Phys. Rev. B 90, 075202), on each method's anharmonic curves. All take HSE06's electron–phonon coupling with the bands within 26 meV of the edge, uncorrected for the cell's charge, and a point charge's Sommerfeld factor at HSE06's harmonic mean mass. That analysis is by our own code. There is no spin–orbit coupling, dispersion term, vibrational entropy or narrowing of the gap by vibrations.", "lab_check": {"result": "This kind missed most of the marks that were set before it was compared with measurements. Only its levels passed. The figures are HSE06's, mostly for Si, Ge and GaN, and no gate oxide or silicon nitride was checked.", "levels": "Passed in HSE06 and DD-r²SCAN, and missed in the other two. 55 of 57 were found, and missed by 0.13 eV on average (10% of the gap), and by up to 0.67. DD-r²SCAN's missed by 0.13, HISS's by 0.18 and r²SCAN's by 0.28. Differences within a host missed by 0.14 eV, which is 90% of their mean size, though those over 0.2 eV had the right sign in 93% of pairs. The only three in oxides (Ga₂O₃ and ZnO) were all about 0.4 eV too shallow (34 to 71% of their depth). HSE06's gaps of GaN and AlN are 8% too narrow, and the other hybrids' 5 to 16% too wide. Oxides' gaps may be further off.", "relaxation_energies": "Missed. 20 were too large by 0.17 eV on average (53% of the measured mean), as an offset and not a factor, and the other hybrids' were larger still. In GaN about 0.07 eV of that comes from how the measured ones are defined. Changes within a host were good to 28%, and those over 0.1 eV had the right sign in 96% of pairs. Ten phonon energies were 37% too low, largely as they leave out the ions beyond the cell.", "light": "Missed. All 16 energies were too low, by 0.45 eV on average (17%; DD-r²SCAN's missed by 12% and HISS's by 11%) and by up to 1.3 in ZnO, though changes over 0.2 eV within a host all had the right sign. Ten widths in GaN were within 11% on average, but their order was unreliable.", "cross_sections": "Missed badly. 30 of 44 got a value. The 16 that release under three times their relaxation energy were off by a median factor of 10, and by up to 10⁵. The other 14 were off by a median factor of about 6,000, and by up to 10¹⁰ or more, nearly all too low, as were all 7 at attractive centres.", "barriers": "Missed. The cross-sections' own had a value for only 11, which missed by 0.02 eV on average, or as much as their size. Of the 16 classical barriers on the curves, 8 were under 0.1 eV, and the rest were 0.12 to 2.3 eV. So a high barrier or a small cross-section here doesn't show that the real capture is slow."}, "known_error": "A random sample, of 69 levels of 25 defects, was repeated in HSE06 in a cell about twice as large, at one k-point. In gaps over 2 eV the levels moved by 0.3% of the gap on average, the relaxation energies by 1.5% of their mean and the barriers by 5% of theirs. In narrower gaps those were 1.3%, 7% and 27%, the last mostly in a few cases. Cross-sections typically moved under twofold, but at worst by over 10⁵ (in Ge). By the later, fuller set of those repeats, about one in nine distances between the minima, and one in seven Huang–Rhys factors, moved by 10% or more. Searching 26 crossings in all coordinates changed their barriers by about 20% of their mean, and lowered 5 by over 0.1 eV. In a small cell, VASP's HSE06 repeated 172 sums of the two relaxation energies to 0.3% of their mean in the wider gaps, and to 0.5% in the narrower. In one more it ended in another electronic state, and was 55% higher. A barrier that rests on an extended curve is rough. Searching 61 defects again, with three times the random moves, found a lower state at 7 of their 183 stable charges (4%).", "definitions": "Q is the mass-weighted distance along the straight line from the higher charge's minimum (x = 0) to the lower's (x = 1). A charge's relaxation energy is its energy at the other's structure above its own minimum. Its phonon energy is from the cell's curvature along Q about that minimum, and its Huang–Rhys factor counts the phonons in its relaxation. A barrier on the curves is the least classical energy at which the two states meet, with the carrier at its band's edge. Tunnelling or a crossing off the line can make a real activation energy far lower, and a repulsive centre's field adds to it. Marcus's is (released − λ)²/4λ, for the mean relaxation energy λ, where the two are within twofold. A capture is inverted if it releases more than the final charge's relaxation energy. Light's energies are vertical ones, between the level and that band's edge. They're given where they lie in the gap and both charges keep the carrier on the defect, and don't show that it glows. A width is at half height, for a Gaussian. It takes one vibration along the line for all those in the cell, and so is narrower than they would give wherever soft and stiff ones both take part. A cross-section is for direct capture by many phonons alone, into one final structure, and is the coefficient over √(3kT/m), with the density-of-states mass. It leaves out capture through excited or hydrogen-like states, other vibrations, Auger capture and light, so a real one can be far larger. The carrier is taken to be in its band, though many oxides trap holes by themselves. A host's atom between the sites, with an empty site beside it, has sometimes just swung aside by about 1 Å, with its bonds whole. A small v is a vacancy.", "notes_with_values_in_HSE06_unless_they_name_another_method": ["Some of these results are doubtful; see the notes after them."], "band_gap_eV": {"HSE06": 8.11, "DD-r²SCAN": 10.15, "HISS": 9.45, "r²SCAN": 7.15}, "level_above_valence_band_eV": {"HSE06": 3.46, "DD-r²SCAN": 4.31, "HISS": 4.03, "r²SCAN": 2.44}, "distance_between_the_minima_u½Å": {"HSE06": 4.11, "DD-r²SCAN": 4.01, "HISS": 4.08, "r²SCAN": 4.05}, "longest_move_of_an_atom_Å": {"HSE06": 0.67, "DD-r²SCAN": 0.65, "HISS": 0.66, "r²SCAN": 0.67}, "part_of_each_relaxation_energy_from_ions_beyond_the_cell_eV": 0.39, "states": [{"charge": 1, "net_spin_μB": 0, "structure_in_HSE06": "One Zn lies 0.31 Å from a 6-fold site of Al, with 5 O at 1.85 to 2.32 Å and 1 C at 2.02 Å. One C lies between the sites, with 2 O at 1.52 to 1.54 Å, 1 Zn at 2.02 Å and 2 Al at 2.03 to 2.15 Å. A 4-fold site of O is empty, 1.76 Å from the Zn and 1.13 Å from the C. Those two atoms are 2.02 Å apart. Of the host's other atoms, these have drawn apart: O–Al from 1.97 to 2.59 Å.", "relaxation_energy_eV": {"HSE06": 2.07, "DD-r²SCAN": 2.16, "HISS": 2.24, "r²SCAN": 1.71}, "phonon_energy_meV": {"HSE06": 70, "DD-r²SCAN": 71, "HISS": 75, "r²SCAN": 62}, "Huang_Rhys_factor": {"HSE06": 28.0, "DD-r²SCAN": 29.0, "HISS": 28.0, "r²SCAN": 25.0}}, {"charge": 0, "net_spin_μB": 1, "structure_in_HSE06": "One Zn lies on a 6-fold site of Al, with 5 O at 1.94 to 2.23 Å and 1 C at 2.03 Å. One C lies 0.60 Å from a 4-fold site of O, with 1 O at 1.55 Å, 2 Al at 1.94 to 1.97 Å and 1 Zn at 2.03 Å. Those two atoms are 2.03 Å apart. Of the host's other atoms, these have drawn apart: O–Al from 1.97 to 2.73 Å.", "relaxation_energy_eV": {"HSE06": 4.41, "DD-r²SCAN": 4.84, "HISS": 4.86, "r²SCAN": 4.31}, "phonon_energy_meV": {"HSE06": 47, "DD-r²SCAN": 49, "HISS": 49, "r²SCAN": 47}, "Huang_Rhys_factor": {"HSE06": 89.0, "DD-r²SCAN": 94.0, "HISS": 95.0, "r²SCAN": 88.0}}], "electron_capture": {"reaction": "C_O–Zn_Al(+1) + e⁻ → C_O–Zn_Al(0)", "centre": "attractive", "energy_released_eV": {"HSE06": 4.65, "DD-r²SCAN": 5.84, "HISS": 5.42, "r²SCAN": 4.71}, "barrier_rests_on_an_extended_curve_in": "HSE06, DD-r²SCAN, HISS and r²SCAN", "barrier_on_the_curves_eV": {"HSE06": 0.0, "DD-r²SCAN": "0.1 to 0.2, by where the extension begins", "HISS": 0.01, "r²SCAN": 0.0}, "emitted_light_eV": {"HSE06": 0.24, "DD-r²SCAN": 1.0, "HISS": 0.56, "r²SCAN": 0.39}, "absorbed_light_that_frees_the_carrier_eV": {"HSE06": 6.72, "DD-r²SCAN": 8.0, "HISS": 7.66, "r²SCAN": 6.42}, "doubts_on_the_cross_section": "An attractive centre often captures much faster through its hydrogen-like states.", "direct_multiphonon_cross_section_at_300_K_cm²": {"HSE06": 3.8e-15, "HISS": 2.7e-15, "r²SCAN": 3.1e-15}, "its_range_among_the_hybrids_in_decades": 0.1, "in_HSE06": {"coupling_eV_per_u½Å": 0.0057, "coupling_taken_at": "C_O–Zn_Al(0)", "Sommerfeld_factor_at_300_K": 10.0, "coefficient_at_300_K_cm³_per_s": 7.2e-08, "cross_section_cm²": {"150 K": 8.1e-15, "450 K": 2.3e-15}, "its_activation_energy_near_300_K_eV": -0.03}}, "hole_capture": {"reaction": "C_O–Zn_Al(0) + h⁺ → C_O–Zn_Al(+1)", "centre": "neutral", "energy_released_eV": {"HSE06": 3.46, "DD-r²SCAN": 4.31, "HISS": 4.03, "r²SCAN": 2.44}, "barrier_on_the_curves_eV": {"HSE06": "not found, as the level stops moving", "DD-r²SCAN": "not found, as the level stops moving", "HISS": "not found, as the level stops moving", "r²SCAN": 0.24}, "emitted_light_eV": {"HSE06": 1.39, "DD-r²SCAN": 2.15, "HISS": 1.79, "r²SCAN": 0.73}, "its_width_at_0_K_eV": {"HSE06": 0.56, "DD-r²SCAN": 0.58, "HISS": 0.58}, "absorbed_light_that_frees_the_carrier_eV": {"HSE06": 7.87, "DD-r²SCAN": 9.15, "HISS": 8.89, "r²SCAN": 6.76}, "doubts_on_the_cross_section": "In r²SCAN the curves cross close to the minimum at which the coupling was taken, where a coupling that is linear in the move vanishes, so the cross-section may be off tenfold or more, mostly by being too small.", "direct_multiphonon_cross_section_at_300_K_cm²": {"r²SCAN": 2.8e-19}, "in_HSE06": {"coupling_eV_per_u½Å": 0.0059, "coupling_taken_at": "C_O–Zn_Al(0)", "Sommerfeld_factor_at_300_K": 1.0}}, "agreement_between_methods": {"the_level_lies": {"in the gap's lower half": "HSE06, DD-r²SCAN, HISS and r²SCAN"}, "the_electron's_capture_is": {"inverted": "HSE06, DD-r²SCAN, HISS and r²SCAN"}, "the_hole's_capture_is": {"inverted": "HSE06, DD-r²SCAN, HISS and r²SCAN"}, "range_of_λ_among_the_hybrids_as_percent_of_its_mean": 9}, "atoms_in_HSE06": {"orbital_that_takes_the_carrier": "By Löwdin's projections at x = 0.5 and one k-point, which can make like atoms differ, it has 59% on C1 (mostly p) and 17% on O2 (mostly p), and 0% on the half of the atoms that is furthest from the defect.", "bonds_and_near_distances_that_change_most_Å_from_+1_to_0": ["O2–C1 1.536 → 2.623", "O2–Al5 2.344 → 1.941", "Al2–C1 2.153 → 1.969", "Al2–O7 2.089 → 2.226", "O2–Al6 1.950 → 1.821", "Al4–O8 1.869 → 1.974"], "columns": "atom | place at x = 0, in Å from the defect's middle | move to x = 1, in Å | moments at x = 0 and 1, in μB | Bader charges likewise", "nearest_atoms": ["Zn1 | 0.78 -0.92 -0.07 | -0.11 -0.01 -0.15 | 0.00 0.09 | 1.29 1.31", "C1 | -0.73 0.39 -0.41 | 0.29 0.36 0.48 | 0.00 0.53 | -0.37 -1.01", "O1 | -0.92 1.57 -1.34 | 0.04 -0.04 0.16 | 0.00 0.04 | -1.45 -1.43", "O2 | -0.95 -0.72 -1.45 | 0.12 -0.33 -0.34 | 0.00 0.06 | -1.41 -1.65", "O3 | 2.53 -1.07 0.51 | -0.07 0.01 -0.02 | 0.00 0.00 | -1.62 -1.63", "O4 | -0.35 -2.40 0.53 | 0.01 -0.03 -0.02 | 0.00 0.01 | -1.63 -1.64", "Al1 | -1.88 0.37 1.25 | 0.02 0.03 0.09 | 0.00 0.03 | 2.55 2.56", "Al2 | 0.89 1.72 -0.90 | 0.08 0.01 0.01 | 0.00 0.03 | 2.57 2.57", "Al3 | 0.71 1.89 1.90 | -0.07 -0.01 -0.09 | 0.00 0.05 | 2.57 2.57", "O5 | 1.42 -2.20 -1.74 | 0.04 -0.06 -0.03 | 0.00 0.00 | -1.68 -1.68", "O6 | 1.53 0.36 -1.85 | -0.01 -0.02 0.02 | 0.00 0.01 | -1.70 -1.69", "O7 | -0.02 2.97 0.51 | -0.01 0.15 0.02 | 0.00 0.06 | -1.72 -1.70", "Al4 | -1.81 0.41 -2.63 | 0.09 -0.09 0.10 | 0.00 0.01 | 2.59 2.58", "Al5 | 0.80 -0.92 -2.99 | -0.09 -0.05 0.03 | 0.00 0.00 | 2.58 2.59", "Al6 | -1.76 -2.35 -0.75 | 0.06 0.01 -0.10 | 0.00 0.00 | 2.59 2.59", "O8 | -2.41 1.72 -3.83 | 0.02 -0.02 0.05 | 0.00 0.00 | -1.73 -1.72"]}, "curves_in_HSE06": {"columns": "x | Q in u½Å | the cell's energy in eV above its own minimum, of C_O–Zn_Al(+1) | of C_O–Zn_Al(0). Brackets mark a point that the curve leaves out, as one charge's electrons are changing their state there or before it, and a dash one that wasn't obtained.", "points": ["-0.36 | -1.49 | 2.683 | –", "-0.29 | -1.21 | 1.458 | –", "-0.21 | -0.87 | 0.617 | –", "-0.17 | -0.71 | 0.374 | (4.740)", "0.00 | 0.00 | 0.000 | (4.018)", "0.17 | 0.68 | 0.158 | 2.989", "0.33 | 1.37 | 0.450 | 1.908", "0.50 | 2.05 | 0.750 | 1.063", "0.67 | 2.74 | 1.035 | 0.473", "0.83 | 3.42 | 1.328 | 0.120", "1.00 | 4.11 | 1.675 | 0.000", "1.18 | 4.85 | 2.184 | 0.150", "1.36 | 5.58 | 2.904 | 0.622", "1.53 | 6.27 | 3.888 | 1.434", "1.69 | 6.93 | 5.227 | 2.651"]}, "repeats": {"HSE06_in_80_sites_at_one_k_point": {"note": "A relaxation energy is a rough one, from an extended curve.", "level_above_valence_band_eV": 3.55, "distance_u½Å": 4.01, "relaxation_energies_eV": [2.08, 4.67], "barriers_eV": {"electron": 0.0, "hole": "not found, as the level stops moving"}}, "HSE06_in_380_sites_at_one_k_point": {"level_above_valence_band_eV": 3.47, "distance_u½Å": 4.15, "relaxation_energies_eV": [2.06, 4.41], "barriers_eV": {"electron": 0.0, "hole": "not found, as the level stops moving"}, "cross_sections_at_300_K_cm²": {"electron": 2.9e-15}}}, "host_crystal": {"primitive_cell_Å": ["-4.7596 0.0000 0.0000", "2.3798 -4.1219 0.0000", "-2.3798 1.3740 4.3321"], "supercell_matrix": [[-2, -3, -1], [0, 2, -1], [3, 0, -1]], "nearest_image_Å": 12.7, "means_over_directions_in_r²SCAN": {"optical_permittivity": 3.1, "static_permittivity": 10.1, "mean_longitudinal_optical_phonon_meV": 108}, "masses_of_one_band_and_valley_in_HSE06": {"electron": {"density_of_states": 0.38, "harmonic_mean": 0.38}, "hole": {"density_of_states": 2.1, "harmonic_mean": 0.9}}}, "notes_on_the_results": {"notes_with_values_in_HSE06_unless_they_name_another_method": ["In C_O–Zn_Al(+1), C has left its site.", "At the other charge's structure C_O–Zn_Al(+1) has a lower electronic state than the one whose values are given: by 0.06 eV in HSE06 (net spin 0 μB), 0.18 eV in DD-r²SCAN (net spin 0 μB), 0.10 eV in HISS (net spin 0 μB) and 0.07 eV in r²SCAN (net spin 0 μB).", "This C_O–Zn_Al(0) lies 0.03 eV above the lowest that was found at that charge. The level between the two charges' lowest states is at 3.43 eV from the valence band's edge.", "C_O–Zn_Al(0) is never the lowest charge (a negative U), by at least 0.05 eV: +1 and -1 are equal at 3.38 eV from the valence band's edge.", "In HSE06, DD-r²SCAN and HISS the level stops moving along the line before it reaches the valence band. An excited state, which an extended curve may follow, or other motions could still take it there, so this doesn't show that holes are captured slowly.", "In HSE06, DD-r²SCAN, HISS and r²SCAN the carrier changes its orbital on the defect between the minima. The curves keep to one orbital, so barriers beyond that change are less sure.", "In HSE06, DD-r²SCAN, HISS and r²SCAN an atom moves by over 0.6 Å, so one straight vibration describes the change only roughly.", "In DD-r²SCAN the range of the electron's barrier includes an extension from a point at which two orbitals seem to mix, which tends to be too high."]}, "run_times": ["HSE06 relaxation and search for lower electronic states in our DFT code, 3 runs (190 atoms): 19 to 33 s each on one H100.", "HSE06 in our DFT code: both charges' relaxations, the points of both curves, and the searches for lower electronic states, 3 runs (80 to 380 atoms): 118 to 502 s each on one H100.", "HSE06 relaxation of the perfect supercell, and band edges in the primitive cell, in our DFT code, 3 runs (80 to 380 atoms): 9 to 22 s each on one H200.", "HSE06 electron–phonon couplings with the band edges in our DFT code, 2 runs (190 to 380 atoms): 103 to 372 s each on one H100.", "DD-r²SCAN in our DFT code: both charges' relaxations, the points of both curves, and the searches for lower electronic states (190 atoms): 235 s on one H100.", "DD-r²SCAN relaxation of the perfect supercell, and band edges in the primitive cell, in our DFT code (190 atoms): 14 s on one H200.", "HISS in our DFT code: both charges' relaxations, the points of both curves, and the searches for lower electronic states (190 atoms): 250 s on one H100.", "HISS relaxation of the perfect supercell, and band edges in the primitive cell, in our DFT code (190 atoms): 28 s on one H200.", "r²SCAN in our DFT code: both charges' relaxations, the points of both curves, and the searches for lower electronic states (190 atoms): 814 s on 32 vCPUs (AMD EPYC 9755).", "r²SCAN relaxation of the perfect supercell, and band edges in the primitive cell, in our DFT code (190 atoms): 12 s on 32 vCPUs (AMD EPYC).", "two points in the RPA on HSE06's orbitals in our DFT code, in the small cell, 2 runs (80 atoms): 86 to 125 s each on one H100."]}